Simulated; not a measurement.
{"property": "capture of carriers at a defect's level", "host": "α-Al₂O₃", "formula": "Al2O3", "space_group": "R-3c", "defect": "Ga on a site of Al next to Zr on a site of Al", "symbol": "Ga_Al–Zr_Al", "level": "(0/-1)", "series": ["Capture at the levels of Ga_Al–Zr_Al in α-Al₂O₃", "Capture at the (0/-1) level of Ga_Al in α-Al₂O₃, alone and with a neighbouring defect", "Capture at the (0/-1) level of Zr_Al in α-Al₂O₃, alone and with a neighbouring defect"], "method": "Every value is calculated by DFT, and not measured, in our plane-wave PAW DFT code. Each is under its method's name: the screened hybrid HSE06; DD-r²SCAN, which is r²SCAN with a share of 1/ε∞ = 0.322 of unscreened exact exchange; the middle-range hybrid HISS; or plain r²SCAN, whose gap is too narrow. The cell has 190 sites, on r²SCAN's lattice, with one mean-value k-point and smooth cutoffs centred on 510 eV (HSE06 and HISS) and 540 eV (DD-r²SCAN and r²SCAN). Each charge's start came from a search of many sites, shapes and spins in r²SCAN and HSE06, on an earlier build. HSE06 relaxed those starts. To find two states that a downhill path joins, one charge's structure is then given the other charge and relaxed. Each method relaxed both states at those spins, and followed each along the line through the minima, with closed shells kept unpolarised. Lower electronic states were searched for at both minima's structures, and not at the other points. The points take a looser SCF tolerance than the default, which moved a test's energy by under 0.2 meV. Where the carrier leaves its orbital on the defect, the difference of the two curves is extended as a straight line. Levels have Kumagai and Oba's correction (Phys. Rev. B 89, 195205), and count from that method's own band edges. The ions beyond the cell are added, as a second vibration that a point charge displaces, to the relaxation energies, Huang–Rhys factors, light, barriers and cross-sections. Cross-sections follow Alkauskas, Yan and Van de Walle (Phys. Rev. B 90, 075202), on each method's anharmonic curves. All take HSE06's electron–phonon coupling with the bands within 26 meV of the edge, uncorrected for the cell's charge, and a point charge's Sommerfeld factor at HSE06's harmonic mean mass. That analysis is by our own code. There is no spin–orbit coupling, dispersion term, vibrational entropy or narrowing of the gap by vibrations.", "lab_check": {"result": "This kind missed most of the marks that were set before it was compared with measurements. Only its levels passed. The figures are HSE06's, mostly for Si, Ge and GaN, and no gate oxide or silicon nitride was checked.", "levels": "Passed in HSE06 and DD-r²SCAN, and missed in the other two. 55 of 57 were found, and missed by 0.13 eV on average (10% of the gap), and by up to 0.67. DD-r²SCAN's missed by 0.13, HISS's by 0.18 and r²SCAN's by 0.28. Differences within a host missed by 0.14 eV, which is 90% of their mean size, though those over 0.2 eV had the right sign in 93% of pairs. The only three in oxides (Ga₂O₃ and ZnO) were all about 0.4 eV too shallow (34 to 71% of their depth). HSE06's gaps of GaN and AlN are 8% too narrow, and the other hybrids' 5 to 16% too wide. Oxides' gaps may be further off.", "relaxation_energies": "Missed. 20 were too large by 0.17 eV on average (53% of the measured mean), as an offset and not a factor, and the other hybrids' were larger still. In GaN about 0.07 eV of that comes from how the measured ones are defined. Changes within a host were good to 28%, and those over 0.1 eV had the right sign in 96% of pairs. Ten phonon energies were 37% too low, largely as they leave out the ions beyond the cell.", "light": "Missed. All 16 energies were too low, by 0.45 eV on average (17%; DD-r²SCAN's missed by 12% and HISS's by 11%) and by up to 1.3 in ZnO, though changes over 0.2 eV within a host all had the right sign. Ten widths in GaN were within 11% on average, but their order was unreliable.", "cross_sections": "Missed badly. 30 of 44 got a value. The 16 that release under three times their relaxation energy were off by a median factor of 10, and by up to 10⁵. The other 14 were off by a median factor of about 6,000, and by up to 10¹⁰ or more, nearly all too low, as were all 7 at attractive centres.", "barriers": "Missed. The cross-sections' own had a value for only 11, which missed by 0.02 eV on average, or as much as their size. Of the 16 classical barriers on the curves, 8 were under 0.1 eV, and the rest were 0.12 to 2.3 eV. So a high barrier or a small cross-section here doesn't show that the real capture is slow."}, "known_error": "A random sample, of 69 levels of 25 defects, was repeated in HSE06 in a cell about twice as large, at one k-point. In gaps over 2 eV the levels moved by 0.3% of the gap on average, the relaxation energies by 1.5% of their mean and the barriers by 5% of theirs. In narrower gaps those were 1.3%, 7% and 27%, the last mostly in a few cases. Cross-sections typically moved under twofold, but at worst by over 10⁵ (in Ge). By the later, fuller set of those repeats, about one in nine distances between the minima, and one in seven Huang–Rhys factors, moved by 10% or more. Searching 26 crossings in all coordinates changed their barriers by about 20% of their mean, and lowered 5 by over 0.1 eV. In a small cell, VASP's HSE06 repeated 172 sums of the two relaxation energies to 0.3% of their mean in the wider gaps, and to 0.5% in the narrower. In one more it ended in another electronic state, and was 55% higher. A barrier that rests on an extended curve is rough. Searching 61 defects again, with three times the random moves, found a lower state at 7 of their 183 stable charges (4%).", "definitions": "Q is the mass-weighted distance along the straight line from the higher charge's minimum (x = 0) to the lower's (x = 1). A charge's relaxation energy is its energy at the other's structure above its own minimum. Its phonon energy is from the cell's curvature along Q about that minimum, and its Huang–Rhys factor counts the phonons in its relaxation. A barrier on the curves is the least classical energy at which the two states meet, with the carrier at its band's edge. Tunnelling or a crossing off the line can make a real activation energy far lower, and a repulsive centre's field adds to it. Marcus's is (released − λ)²/4λ, for the mean relaxation energy λ, where the two are within twofold. A capture is inverted if it releases more than the final charge's relaxation energy. Light's energies are vertical ones, between the level and that band's edge. They're given where they lie in the gap and both charges keep the carrier on the defect, and don't show that it glows. A width is at half height, for a Gaussian. It takes one vibration along the line for all those in the cell, and so is narrower than they would give wherever soft and stiff ones both take part. A cross-section is for direct capture by many phonons alone, into one final structure, and is the coefficient over √(3kT/m), with the density-of-states mass. It leaves out capture through excited or hydrogen-like states, other vibrations, Auger capture and light, so a real one can be far larger. The carrier is taken to be in its band, though many oxides trap holes by themselves. A host's atom between the sites, with an empty site beside it, has sometimes just swung aside by about 1 Å, with its bonds whole. A small v is a vacancy.", "notes_with_values_in_HSE06_unless_they_name_another_method": ["Some of these results are doubtful; see the notes after them."], "band_gap_eV": {"HSE06": 8.11, "DD-r²SCAN": 10.15, "HISS": 9.45, "r²SCAN": 7.15}, "level_above_valence_band_eV": {"HSE06": 6.0, "DD-r²SCAN": 7.28, "HISS": 6.82, "r²SCAN": 5.11}, "distance_between_the_minima_u½Å": {"HSE06": 5.96, "DD-r²SCAN": 6.09, "HISS": 5.96, "r²SCAN": 6.08}, "longest_move_of_an_atom_Å": {"HSE06": 0.49, "DD-r²SCAN": 0.5, "HISS": 0.49, "r²SCAN": 0.5}, "part_of_each_relaxation_energy_from_ions_beyond_the_cell_eV": 0.39, "states": [{"charge": 0, "net_spin_μB": 1, "structure_in_HSE06": "One Ga lies on a 6-fold site of Al, with 6 O at 1.89 to 2.07 Å. One Zr lies on a 6-fold site of Al, with 6 O at 2.00 to 2.19 Å. Those two atoms are 2.85 Å apart.", "relaxation_energy_eV": {"HSE06": 1.62, "DD-r²SCAN": 1.8, "HISS": 1.82, "r²SCAN": 1.46}, "phonon_energy_meV": {"HSE06": 34, "DD-r²SCAN": 35}, "Huang_Rhys_factor": {"HSE06": 39.0, "DD-r²SCAN": 43.0}}, {"charge": -1, "net_spin_μB": 0, "structure_in_HSE06": "One Ga lies on a 6-fold site of Al, with 3 O at 1.92 Å. One Zr lies 0.37 Å from a 6-fold site of Al, with 6 O at 2.04 to 2.18 Å and 1 Ga at 2.52 Å. Those two atoms are 2.52 Å apart.", "relaxation_energy_eV": {"HSE06": 3.11, "DD-r²SCAN": 3.27, "HISS": 3.18}, "phonon_energy_meV": {"HSE06": 38, "DD-r²SCAN": 39}, "Huang_Rhys_factor": {"HSE06": 74.0, "DD-r²SCAN": 77.0}}], "electron_capture": {"reaction": "Ga_Al–Zr_Al(0) + e⁻ → Ga_Al–Zr_Al(-1)", "centre": "neutral", "energy_released_eV": {"HSE06": 2.11, "DD-r²SCAN": 2.86, "HISS": 2.62, "r²SCAN": 2.04}, "barrier_rests_on_an_extended_curve_in": "HSE06 and DD-r²SCAN", "Marcus's_barrier_eV": {"HSE06": 0.01, "DD-r²SCAN": 0.01, "HISS": 0.0}, "absorbed_light_that_frees_the_carrier_eV": {"HSE06": 3.74, "DD-r²SCAN": 4.67, "HISS": 4.44, "r²SCAN": 3.5}, "direct_multiphonon_cross_section_at_300_K_cm²": {"HSE06": 9.1e-20, "DD-r²SCAN": 2.4e-17}, "its_range_among_the_hybrids_in_decades": 2.4, "in_HSE06": {"coupling_eV_per_u½Å": 0.0079, "coupling_taken_at": "Ga_Al–Zr_Al(-1)", "Sommerfeld_factor_at_300_K": 1.0, "coefficient_at_300_K_cm³_per_s": 1.7e-12, "cross_section_cm²": {"150 K": 6.6e-23, "450 K": 1.4e-18}, "its_activation_energy_near_300_K_eV": 0.21}}, "hole_capture": {"reaction": "Ga_Al–Zr_Al(-1) + h⁺ → Ga_Al–Zr_Al(0)", "centre": "attractive", "energy_released_eV": {"HSE06": 6.0, "DD-r²SCAN": 7.28, "HISS": 6.82, "r²SCAN": 5.11}, "barrier_rests_on_an_extended_curve_in": "DD-r²SCAN", "barrier_on_the_curves_eV": {"HSE06": "over 2.5", "DD-r²SCAN": "over 2.5"}, "Marcus's_barrier_eV": {"HSE06": 1.39, "DD-r²SCAN": 2.22, "HISS": 1.87}, "emitted_light_eV": {"HSE06": 4.38, "DD-r²SCAN": 5.48, "HISS": 5.0, "r²SCAN": 3.65}, "its_width_at_0_K_eV": {"HSE06": 0.62}, "doubts_on_the_cross_section": "In HSE06 the capture releases over three times its relaxation energy, where one vibration gives far too little, and other routes usually take over. An attractive centre often captures much faster through its hydrogen-like states.", "direct_multiphonon_cross_section_at_300_K_cm²": {"HSE06": "under 1e-24", "DD-r²SCAN": "under 1e-24"}, "in_HSE06": {"coupling_eV_per_u½Å": 0.063, "coupling_taken_at": "Ga_Al–Zr_Al(-1)", "Sommerfeld_factor_at_300_K": 15.0}}, "agreement_between_methods": {"the_level_lies": {"in the gap's upper half": "HSE06, DD-r²SCAN, HISS and r²SCAN"}, "the_lower_barrier_on_the_curves_is": {"the electron's": "HSE06 and DD-r²SCAN"}, "the_electron's_capture_is": {"not inverted": "HSE06, DD-r²SCAN and HISS"}, "the_hole's_capture_is": {"inverted": "HSE06, DD-r²SCAN and HISS"}, "range_of_λ_among_the_hybrids_as_percent_of_its_mean": 7}, "atoms_in_HSE06": {"orbital_that_takes_the_carrier": "By Löwdin's projections at x = 0.4 and one k-point, which can make like atoms differ, it has 47% on Zr1 (mostly d), 18% on Ga1 (mostly s), 7% on O5 (mostly p), 6% on O7 (mostly p) and 6% on O6 (mostly p), and 2% on the half of the atoms that is furthest from the defect.", "bonds_and_near_distances_that_change_most_Å_from_0_to_-1": ["O5–Ga1 2.068 → 2.552", "O6–Ga1 2.069 → 2.552", "O7–Ga1 2.073 → 2.552", "O4–Zr1 1.998 → 2.177", "O5–Zr1 2.192 → 2.045", "O7–Zr1 2.170 → 2.045"], "columns": "atom | place at x = 0, in Å from the defect's middle | move to x = 1, in Å | moments at x = 0 and 1, in μB | Bader charges likewise", "nearest_atoms": ["Ga1 | 0.02 -0.01 -1.42 | 0.00 -0.01 -0.16 | 0.01 0.00 | 2.03 1.14", "Zr1 | -0.02 0.01 1.42 | 0.04 -0.03 -0.48 | 0.70 0.00 | 2.18 2.36", "O1 | -0.94 1.41 -2.23 | -0.05 0.05 -0.04 | 0.00 0.00 | -1.61 -1.63", "O2 | 1.74 0.10 -2.22 | 0.07 0.01 -0.04 | 0.00 0.00 | -1.61 -1.63", "O3 | -0.73 -1.56 -2.22 | -0.03 -0.07 -0.04 | 0.00 0.00 | -1.62 -1.63", "O4 | -0.82 1.67 2.19 | 0.08 -0.07 -0.02 | 0.01 0.00 | -1.62 -1.66", "O5 | 0.80 1.37 -0.09 | 0.20 0.22 0.23 | 0.03 0.00 | -1.59 -1.60", "O6 | 0.81 -1.34 -0.05 | 0.11 -0.33 0.20 | 0.00 0.00 | -1.58 -1.60", "O7 | -1.57 -0.07 -0.10 | -0.29 0.09 0.24 | 0.03 0.00 | -1.59 -1.60", "O8 | -1.04 -1.63 2.19 | 0.04 0.14 -0.02 | 0.05 0.00 | -1.66 -1.66", "O9 | 1.91 -0.16 2.19 | -0.10 -0.01 -0.02 | 0.04 0.00 | -1.66 -1.66"]}, "curves_in_HSE06": {"columns": "x | Q in u½Å | the cell's energy in eV above its own minimum, of Ga_Al–Zr_Al(0) | of Ga_Al–Zr_Al(-1). Brackets mark a point that the curve leaves out, as one charge's electrons are changing their state there or before it, and a dash one that wasn't obtained.", "points": ["-0.58 | -3.46 | 2.631 | (5.305)", "-0.44 | -2.63 | 1.419 | (4.130)", "-0.30 | -1.78 | 0.608 | (3.346)", "-0.22 | -1.32 | 0.324 | (3.072)", "0.00 | 0.00 | 0.000 | (2.719)", "0.20 | 1.19 | 0.164 | (2.473)", "0.40 | 2.38 | 0.290 | 1.734", "0.60 | 3.57 | 0.339 | 0.877", "0.80 | 4.76 | 0.603 | 0.238", "1.00 | 5.96 | 1.228 | 0.000", "1.16 | 6.88 | 2.000 | 0.158", "1.30 | 7.75 | 2.964 | 0.608", "1.45 | 8.66 | 4.229 | 1.405", "1.61 | 9.61 | 5.840 | 2.603"]}, "host_crystal": {"primitive_cell_Å": ["-4.7596 0.0000 0.0000", "2.3798 -4.1219 0.0000", "-2.3798 1.3740 4.3321"], "supercell_matrix": [[-2, -3, -1], [0, 2, -1], [3, 0, -1]], "nearest_image_Å": 12.7, "means_over_directions_in_r²SCAN": {"optical_permittivity": 3.1, "static_permittivity": 10.1, "mean_longitudinal_optical_phonon_meV": 108}, "masses_of_one_band_and_valley_in_HSE06": {"electron": {"density_of_states": 0.38, "harmonic_mean": 0.38}, "hole": {"density_of_states": 2.1, "harmonic_mean": 0.9}}}, "notes_on_the_results": {"notes_with_values_in_HSE06_unless_they_name_another_method": ["Ga_Al–Zr_Al(0) is never the lowest charge (a negative U), by at least 0.08 eV: +1 and -1 are equal at 6.07 eV from the valence band's edge.", "At the other charge's structure Ga_Al–Zr_Al(-1) has a lower electronic state than the one whose values are given: by 0.61 eV in HSE06 (net spin 2 μB), 0.93 eV in DD-r²SCAN (net spin 2 μB) and 0.74 eV in HISS (net spin 2 μB).", "When the lowest Ga_Al–Zr_Al(-1) was given a hole, it relaxed to a state 0.10 eV above the lowest Ga_Al–Zr_Al(0).", "In HSE06 and DD-r²SCAN the carrier changes its orbital on the defect between the minima. The curves keep to one orbital, so barriers beyond that change are less sure.", "In HISS and r²SCAN the two states didn't keep one localised orbital and their own minima along the line, so there are no curves."]}, "run_times": ["HSE06 relaxation and search for lower electronic states in our DFT code, 4 runs (190 atoms): 25 to 49 s each on one H100.", "HSE06 in our DFT code: both charges' relaxations, the points of both curves, and the searches for lower electronic states (190 atoms): 298 s on one H100.", "HSE06 relaxation of the perfect supercell, and band edges in the primitive cell, in our DFT code (190 atoms): 22 s on one H200.", "HSE06 electron–phonon couplings with the band edges in our DFT code (190 atoms): 51 s on one H100.", "DD-r²SCAN in our DFT code: both charges' relaxations, the points of both curves, and the searches for lower electronic states (190 atoms): 402 s on one H100.", "DD-r²SCAN relaxation of the perfect supercell, and band edges in the primitive cell, in our DFT code (190 atoms): 14 s on one H200.", "HISS in our DFT code: both charges' relaxations, the points of both curves, and the searches for lower electronic states (190 atoms): 385 s on one H100.", "HISS relaxation of the perfect supercell, and band edges in the primitive cell, in our DFT code (190 atoms): 28 s on one H200.", "r²SCAN in our DFT code: both charges' relaxations, the points of both curves, and the searches for lower electronic states (190 atoms): 1,264 s on 32 vCPUs (AMD EPYC 9755).", "r²SCAN relaxation of the perfect supercell, and band edges in the primitive cell, in our DFT code (190 atoms): 12 s on 32 vCPUs (AMD EPYC)."]}